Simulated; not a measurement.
{"formula": "BaTaNbS6", "space_group": "P3", "property": "lattice thermal conductivity", "of": {"temperature_K": 600}, "method": {"name": "the phonons' Boltzmann equation with three-phonon, four-phonon and isotope scattering, and wave-like tunnelling between branches, on forces from r²SCAN+rVV10", "program": "The DFT code, phono3py 4.13 and FourPhonon 1.3, with our own scripts for the force constants", "known_error": "In our tests near 300 K, some in PBEsol, crystals that were too anharmonic for this method or had imaginary modes came out at 0.3 to 4 times the measured value."}, "notes": ["Ta and Nb are ordered here on sites with like surroundings, over which a real sample may mix them at random. The conductivity is the ordered model's. Scattering by disorder is left out, so the disordered alloy's may be several times lower, above all where it mixes unlike masses.", "An element's sites are numbered in the order in which the structure lists them.", "Wavevectors q are in the reciprocal axes of the conventional cell.", "The values leave out spin–orbit coupling.", "The remaining notes are on the crystal's structure and ground state.", "The gap in r²SCAN+rVV10 is typically 20 to 30% too narrow, by our tests."], "caution": "Some of these results are doubtful; see the notes after them.", "values": {"conductivity_W_per_m_K": null}, "structure": {"cell": {"a": 6.335, "c": 6.305}, "sites": [["Ba", "1a", 0, 0, 0], ["Ta", "1b", "1/3", "2/3", 0.3879], ["Nb", "1c", "2/3", "1/3", 0.4125], ["S", "3d", 0.0043, 0.3545, 0.6054], ["S", "3d", 0.478, 0.4741, 0.1413]], "relaxed_in": "r²SCAN+rVV10", "starting_structure": "a calculated one from the Alexandria database"}, "ground_state": {"method": "r²SCAN+rVV10", "program": "dft", "energy_above_hull_meV_per_atom": 69, "magnetic_order": "none"}, "notes_on_the_results": {"notes": ["The conductivity isn't settled, since at 600 K the calculated widths of its phonons are on average 12.3% of their frequencies, and we trust this perturbation theory only up to 8%. The fitted force constants give no imaginary phonon.", "The solution itself came to 0.50 W/(m K), as a mean over directions. That and the figures below may be far off, and count as no values. In our tests, crystals that were too anharmonic mostly came out at 0.4 to 0.9 times their measured conductivities, but CuI at 4 times. The force constants were fitted to the forces in 158 randomly displaced supercells, with Born charges found by perturbation theory with r²SCAN.", "By direction, the solution came to 0.56 W/(m K) in the plane of a and b, and 0.38 along c.", "The heat capacity is 1.66 MJ/(m³ K). In displacements as large as classical thermal motion's, the cubic forces are 26% of the harmonic ones. The strongest bonds set that figure, which says little of a loosely held atom. Over all the modes, most of which carry little heat, the phonons' widths are on average 12.3% of their frequencies. Four-phonon collisions make 29% of the scattering of those that carry the heat.", "Half of the heat is carried by phonons below 30 cm⁻¹, and nine tenths below 153, in a spectrum that reaches 405 and whose widest gap runs from 217 to 253. Half is carried by free paths of over 3.3 nm, in modes that hold 0.97% of the heat capacity. Half is carried by phonons that are faster than 1.7 km/s, and half by those that live longer than 1.8 ps. These medians follow whichever modes still carry the heat, so more scattering can raise them.", "By frequency, in steps of 50 cm⁻¹ from zero, the shares of the heat are 71, 17, 2, 2, 1, 2 and 3%, with 3% above 350. By branch, counted from the lowest at each wavevector, the first 6 carry 20, 29, 23, 3, 3 and 4%, and the other 21 together 18%.", "These are the 8 modes with the largest shares of the heat on this mesh of 1,331 wavevectors, each with its number of equivalent wavevectors, its frequency, speed and lifetime, and their joint share: branch 3 at q = (0, 0, 1/11), ×2, 15 cm⁻¹, 3.0 km/s, 25 ps, 4.7%; branch 2 at q = (1/11, 0, 0), ×6, 13 cm⁻¹, 2.3 km/s, 13 ps, 4.5%; branch 3 at q = (1/11, 0, 0), ×6, 23 cm⁻¹, 4.0 km/s, 4.0 ps, 4.2%; branch 2 at q = (1/11, 0, 1/11), ×6, 14 cm⁻¹, 2.4 km/s, 9.9 ps, 3.0%; branch 3 at q = (0, 1/11, 1/11), ×6, 25 cm⁻¹, 3.8 km/s, 3.7 ps, 2.9%; branch 3 at q = (1/11, 0, 1/11), ×6, 25 cm⁻¹, 3.7 km/s, 3.3 ps, 2.5%; branch 2 at q = (0, 1/11, 1/11), ×6, 14 cm⁻¹, 1.9 km/s, 8.6 ps, 1.8%; branch 1 at q = (0, 0, 1/11), ×2, 4 cm⁻¹, 1.7 km/s, 23 ps, 1.4%. The modes nearest Γ also stand for the longer waves that the mesh misses, so their shares, and those of the lowest frequencies, depend on the mesh. The four-phonon rates are sampled at random, so the lifetime and share of a mode that is scattered mostly that way can be far off.", "It would be 22% higher without four-phonon scattering, the same with one isotope of each element, and the same by relaxation times, which treat every collision as resisting the flow. Tunnelling between modes gives 52% of it, or 0.26 W/(m K), which is left out of the shares of the heat above. Our own correction for the longest sound waves, which phono3py's mesh samples poorly, gives 6% of the conductivity. In grains of 100 nm, whose walls scatter every phonon, it is 0.48 W/(m K), or 96% as much. That includes 0.26 W/(m K) of tunnelling, which was calculated again with the walls' scattering added to the modes' widths. Of the heat in those grains, tunnelling aside, half is carried below 31 cm⁻¹ and nine tenths below 167, and the lowest three branches carry 69%. With tunnelling, the conductivity within such a grain is 0.54 W/(m K) along a, 0.54 along b and 0.35 along c. Tunnelling isn't calculated again for the mean values without four-phonon scattering and with one isotope of each element, but is held at 0.26 W/(m K).", "By the fitted force constants, the lowest optical mode at Γ is 54 cm⁻¹, moving the atoms mostly along c, with 37% of its kinetic energy on Nb, 24% on S (13% on S1 and 10% on S2), 21% on Ba and 18% on Ta; and the lowest mode of the waves that double the cell, at M, is 22 cm⁻¹, with 44% of its kinetic energy on S (27% on S1 and 17% on S2), 41% on Ta and 15% on Nb. Under 40 cm⁻¹ the fit can be off by tens of cm⁻¹, and can hide a weak instability. A mode can be low because its atoms are heavy, so these shares needn't show which atom is held most loosely.", "At 600 K its phonons are strongly damped. Heat then also shifts their frequencies, which is left out, and can change the value by a third or more.", "A separate calculation of its harmonic spectrum, by frozen waves, found no imaginary mode at its own wavevectors.", "The remaining notes are on the crystal's structure and ground state.", "The crystal's relaxation moved far from the starting structure."]}, "run_times": {"this_property": ["Drawing of randomly displaced supercells: 1 s on 4 vCPUs (AMD EPYC).", "r²SCAN+rVV10 single point, 144 runs: from 5 s (27 atoms, 12 k-points) to 30 s (45 atoms, 2×2×2 k-mesh) on 16 vCPUs, summing to 24 min.", "r²SCAN+rVV10 single point, 18 runs (27 atoms): from 16 s (2×2×2 k-mesh) to 23 s (9 k-points) on 4 vCPUs (Intel Xeon), summing to 5.8 min.", "r²SCAN DFPT permittivity and Born charges with their ground state (9 atoms, 5×5×5 k-mesh, further k-points of its own for the field's response): 12 s on 16 vCPUs (Intel Xeon).", "phono3py and FourPhonon, phonon Boltzmann transport with three-phonon scattering and randomly sampled four-phonon processes, after a fit of force constants to given forces (9 atoms, 1,331 three-phonon q-points): 5.1 min on 16 vCPUs (Intel Xeon).", "Together these used 8.3 vCPU-hours."]}}